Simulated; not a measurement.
{"material": "AlN with Be on 16.7% of the cation sites and Ti on 16.7% of the cation sites, stress-free", "series": ["AlN with 8 X on cation sites and 8 Ti on cation sites, in a cell of 48 formula units, stress-free: the element X changes", "AlN with n Be on cation sites and n Ti on cation sites, in a cell of 48 formula units, stress-free: the number n changes", "AlN with 8 Be on cation sites and 8 X on cation sites, in a cell of 48 formula units, stress-free: the element X changes"], "method": "Plane-wave PAW DFT in our DFT code, with static nuclei, in a neutral periodic cell of 48 formula units, Al32Be8Ti8N48. Structures were searched with the learned potential PET-MAD, which also proposed the steps, and relaxed on r²SCAN+rVV10's forces at the k-point (¼, ¼, ¼). Values in r²SCAN, PBEsol and LDA are each relaxed again in that functional, on its own lattice, and HSE06's are single points on the r²SCAN+rVV10 structures. Energies, gaps and charges are taken on four k-points that include Γ, after a search for lower electronic states, which also tries spin in the main method, and in the others if the gap is narrow. A gap is between the last filled and the first empty level there, a defect's included. The smooth cutoff is centred at 570 eV, or 510 eV in HSE06. The cell's size and c/a are free, and it keeps its hexagonal or cubic shape. The cations are in one fixed quasi-random arrangement. Coordinations are Hoppe's effective ones, with their weighted bond lengths. The layered structure is the wurtzite's own cell, relaxed with each column's mean buckling held at zero, so it needn't be a minimum. Rock salt and zinc blende have a quasi-random arrangement of their own. Two cells' levels are lined up by the mean electrostatic potential at their N atoms. There is no vibrational, surface or interface energy.", "known_errors": ["The checks against measurements give mean differences, for r²SCAN+rVV10 unless another method is named. Our marks were set beforehand. A value's is in brackets, and changes between compositions or stresses have to be within 50% of their size, with 80% going the right way.", "The lattice constant a, against AlScN and GaScN films: 0.8% off on 13 values (mark 1%); the changes are 31% off; 9 of 9 go the right way. This met our marks.", "The ratio c/a, against AlScN, AlBN, GaScN and ZnMgO films: 0.9% off on 20 values (mark 1.5%); the changes are 33% off; 12 of 12 go the right way. This met our marks.", "The HSE06 gap, against AlScN, AlBN, AlYN and ZnMgO films: 12% off on 13 values (mark 10%); the changes are 39% off; 7 of 8 go the right way. This missed our marks.", "The dopant's share past which rock salt is lower than wurtzite, against where it first appears in films: 33% off on 4 values (mark 25%). This missed our marks. It's 49% against 35 to 40% in AlScN, 37% against 58% in ZnMgO, and 19% against 30% in AlCrN.", "Other dopants weren't checked, nor the effects of vacancies or strain.", "VASP's r²SCAN+rVV10 differs by 1% on 7 energies (of 339 meV per formula unit on average).", "In undoped crystals, on 33 energies (of 350 meV per formula unit on average), the differences from the RPA are 3% for r²SCAN+rVV10, 5% for r²SCAN, 9% for PBEsol, 6% for LDA and 4% for HSE06.", "A doped cell's stress-free phases are searched twice, the second time harder. So a lower form may remain.", "Another quasi-random arrangement of the dopants changed 36 energies between phases by 5% on average, and 27 meV per formula unit at most."], "energy_over_the_wurtzite_phase_meV_per_formula_unit": {"layered hexagonal (held flat)": {"r²SCAN+rVV10": 136.7, "r²SCAN": 145.6, "PBEsol": 104.4, "LDA": 98.8, "HSE06": 137.0, "methods_agree_on_the_sign": "yes"}, "rock salt": {"r²SCAN+rVV10": 222.8, "r²SCAN": 261.0, "PBEsol": 141.3, "LDA": 123.4, "HSE06": 221.2, "methods_agree_on_the_sign": "yes"}, "zinc blende": {"r²SCAN+rVV10": 43.4, "r²SCAN": 43.1, "PBEsol": 40.7, "LDA": 42.4, "HSE06": 47.1, "methods_agree_on_the_sign": "yes"}}, "lowest_of_these": {"r²SCAN+rVV10": "wurtzite", "r²SCAN": "wurtzite", "PBEsol": "wurtzite", "LDA": "wurtzite", "HSE06": "wurtzite"}, "changes": {"from": "AlN, stress-free", "the layered hexagonal (held flat) phase's energy over the wurtzite phase's, in meV per formula unit": {"r²SCAN+rVV10": -80.7, "r²SCAN": -81.8, "PBEsol": -80.3, "LDA": -82.4, "HSE06": -78.9, "methods_agree_on_the_sign": "yes"}, "the rock salt phase's energy over the wurtzite phase's, in meV per formula unit": {"r²SCAN+rVV10": -78.1, "r²SCAN": -81.2, "PBEsol": -67.4, "LDA": -70.6, "HSE06": -69.2, "methods_agree_on_the_sign": "yes"}, "the zinc blende phase's energy over the wurtzite phase's, in meV per formula unit": {"r²SCAN+rVV10": -4.5, "r²SCAN": -5.2, "PBEsol": -3.8, "LDA": -2.7, "HSE06": -5.2, "methods_agree_on_the_sign": "yes"}, "the wurtzite phase's gap, in eV": {"r²SCAN+rVV10": -2.74, "r²SCAN": -2.74, "PBEsol": -2.27, "LDA": -2.61, "HSE06": -2.59, "methods_agree_on_the_sign": "yes"}, "the wurtzite phase's last filled and first empty levels, in eV": {"HSE06": [0.73, -1.86]}}, "phases": {"wurtzite": {"search": "PET-MAD relaxed 51 starts, of which 50 kept this phase, and r²SCAN+rVV10 refined 2.", "r²SCAN+rVV10": {"a_A": 3.111, "c_A": 4.874, "c_over_a": 1.567, "mean_u": 0.3869, "least_and_most_buckling_of_a_column_A": [0.47, 0.71], "volume_per_cation_site_A3": 20.42, "by_element": {"Al": {"coordination": 4.0, "bond_A": 1.885, "bader_charge_e": 2.5}, "Be": {"coordination": 3.7, "bond_A": 1.802, "bader_charge_e": 1.73}, "Ti": {"coordination": 3.9, "bond_A": 1.914, "bader_charge_e": 2.04}, "N": {"coordination": 3.9, "bond_A": 1.878, "bader_charge_e": -2.29}}}, "r²SCAN": {"a_A": 3.114, "c_A": 4.884}, "PBEsol": {"a_A": 3.117, "c_A": 4.866}, "LDA": {"a_A": 3.093, "c_A": 4.819}, "gap_eV": {"r²SCAN+rVV10": 2.15, "r²SCAN": 2.16, "PBEsol": 1.84, "LDA": 1.81, "HSE06": 3.04}}, "layered hexagonal (held flat)": {"r²SCAN+rVV10": {"a_A": 3.26, "c_A": 4.206, "c_over_a": 1.29, "mean_u": 0.5, "least_and_most_buckling_of_a_column_A": [0.0, 0.0], "volume_per_cation_site_A3": 19.36, "by_element": {"Al": {"coordination": 4.5, "bond_A": 1.933, "bader_charge_e": 2.52}, "Be": {"coordination": 3.6, "bond_A": 1.83, "bader_charge_e": 1.75}, "Ti": {"coordination": 4.6, "bond_A": 1.96, "bader_charge_e": 2.05}, "N": {"coordination": 4.4, "bond_A": 1.924, "bader_charge_e": -2.32}}}, "r²SCAN": {"a_A": 3.263, "c_A": 4.216}, "PBEsol": {"a_A": 3.27, "c_A": 4.194}, "LDA": {"a_A": 3.245, "c_A": 4.152}, "gap_eV": {"r²SCAN+rVV10": 0.57, "r²SCAN": 0.58, "PBEsol": 0.36, "LDA": 0.3, "HSE06": 1.39}, "last_filled_and_first_empty_levels'_shifts_from_the_wurtzite_phase_eV": {"HSE06": [1.18, -0.47]}}, "rock salt": {"search": "PET-MAD relaxed 51 starts, of which 51 kept this phase, and r²SCAN+rVV10 refined 6.", "r²SCAN+rVV10": {"a_A": 4.059, "volume_per_cation_site_A3": 16.72, "by_element": {"Al": {"coordination": 5.9, "bond_A": 2.017, "bader_charge_e": 2.54}, "Ti": {"coordination": 5.7, "bond_A": 2.035, "bader_charge_e": 2.1}, "Be": {"coordination": 3.3, "bond_A": 1.792, "bader_charge_e": 1.75}, "N": {"coordination": 5.4, "bond_A": 1.99, "bader_charge_e": -2.34}}}, "r²SCAN": {"a_A": 4.066}, "PBEsol": {"a_A": 4.058}, "LDA": {"a_A": 4.025}, "gap_eV": {"r²SCAN+rVV10": 1.4, "r²SCAN": 1.41, "PBEsol": 1.06, "LDA": 1.02, "HSE06": 2.2}, "last_filled_and_first_empty_levels'_shifts_from_the_wurtzite_phase_eV": {"HSE06": [0.45, -0.39]}}, "zinc blende": {"search": "PET-MAD relaxed 51 starts, of which 51 kept this phase, and r²SCAN+rVV10 refined 2.", "r²SCAN+rVV10": {"a_A": 4.347, "volume_per_cation_site_A3": 20.54, "by_element": {"Al": {"coordination": 4.0, "bond_A": 1.887, "bader_charge_e": 2.49}, "Ti": {"coordination": 4.0, "bond_A": 1.91, "bader_charge_e": 2.02}, "Be": {"coordination": 3.8, "bond_A": 1.814, "bader_charge_e": 1.73}, "N": {"coordination": 4.0, "bond_A": 1.882, "bader_charge_e": -2.28}}}, "r²SCAN": {"a_A": 4.353}, "PBEsol": {"a_A": 4.351}, "LDA": {"a_A": 4.316}, "gap_eV": {"r²SCAN+rVV10": 2.56, "r²SCAN": 2.59, "PBEsol": 2.18, "LDA": 2.16, "HSE06": 3.34}, "last_filled_and_first_empty_levels'_shifts_from_the_wurtzite_phase_eV": {"HSE06": [-0.43, -0.13]}}}, "r²SCAN+rVV10_structure_of_the_wurtzite_phase": {"cell_A": [[9.332, 0.0, 0.0], [0.0, 10.776, 0.0], [0.0, 0.0, 9.748]], "fractional_positions": {"Al": "0.9929 0.9979 0.9993; 0.1693 0.2431 0.0026; 0.0066 0.1667 0.2524; 0.9957 0.0001 0.5033; 0.1728 0.2408 0.5046; 0.0048 0.1662 0.7511; 0.1734 0.4114 0.7463; 0.9989 0.6688 0.2487; 0.1693 0.9254 0.2485; 0.0028 0.4968 0.5034; 0.9942 0.6678 0.7485; 0.1755 0.9304 0.7475; 0.3318 0.1649 0.2502; 0.4946 0.4070 0.2482; 0.4965 0.2426 0.5162; 0.3357 0.4982 0.9939; 0.5046 0.7624 0.9882; 0.4950 0.9279 0.2493; 0.5002 0.7605 0.5089; 0.4937 0.9254 0.7561; 0.8318 0.2402 0.9980; 0.6610 0.1613 0.2483; 0.6626 0.9992 0.4996; 0.8323 0.2447 0.5032; 0.6647 0.1623 0.7506; 0.8287 0.4138 0.7491; 0.6623 0.5031 0.9902; 0.8306 0.9218 0.2438; 0.6634 0.4988 0.5090; 0.8302 0.7539 0.5009; 0.6616 0.6673 0.7559; 0.8281 0.9160 0.7608", "Be": "0.1727 0.4056 0.2562; 0.3445 0.0030 0.0044; 0.3491 0.0117 0.5127; 0.3328 0.1629 0.7515; 0.5041 0.4119 0.7542; 0.3433 0.6666 0.7521; 0.6626 0.9926 0.0051; 0.8212 0.7606 0.0014", "Ti": "0.0021 0.4995 0.9947; 0.1671 0.7574 0.9808; 0.1689 0.7561 0.5075; 0.4965 0.2417 0.9753; 0.3311 0.6643 0.2365; 0.3351 0.4968 0.5039; 0.8359 0.4131 0.2467; 0.6675 0.6695 0.2400", "N": "0.0004 0.0021 0.1932; 0.1672 0.2561 0.1960; 0.9999 0.1661 0.4445; 0.1663 0.4129 0.4409; 0.9972 0.9988 0.6958; 0.1719 0.2467 0.6955; 0.0001 0.1659 0.9446; 0.1705 0.4133 0.9404; 0.0072 0.5001 0.1940; 0.1616 0.7542 0.1879; 0.9984 0.6650 0.4438; 0.1626 0.9166 0.4435; 0.9998 0.4984 0.6977; 0.1692 0.7516 0.7042; 0.9901 0.6687 0.9435; 0.1695 0.9242 0.9424; 0.3306 0.0025 0.1849; 0.4992 0.2470 0.1835; 0.3373 0.1619 0.4427; 0.5041 0.4106 0.4420; 0.3361 0.0103 0.6861; 0.4978 0.2534 0.7094; 0.3281 0.1572 0.9397; 0.4994 0.4201 0.9372; 0.3290 0.4934 0.1933; 0.4978 0.7561 0.1890; 0.3386 0.6696 0.4362; 0.4937 0.9207 0.4428; 0.3364 0.5054 0.6943; 0.4934 0.7500 0.7000; 0.3386 0.6666 0.9458; 0.4988 0.9266 0.9480; 0.6645 0.9994 0.1894; 0.8331 0.2454 0.1939; 0.6649 0.1674 0.4434; 0.8329 0.4164 0.4439; 0.6665 0.9981 0.6908; 0.8340 0.2486 0.6951; 0.6715 0.1549 0.9441; 0.8298 0.4120 0.9479; 0.6618 0.4950 0.1898; 0.8357 0.7513 0.1905; 0.6636 0.6661 0.4400; 0.8312 0.9168 0.4391; 0.6625 0.4985 0.6995; 0.8291 0.7492 0.6915; 0.6712 0.6711 0.9517; 0.8269 0.9116 0.9519"}}, "run_times": ["one phase's search with PET-MAD, and its r²SCAN+rVV10 relaxations in our DFT code, 6 runs (96 atoms): 101 to 481 s each on 8 vCPUs (AMD EPYC, AMD EPYC 9755, Intel Xeon).", "one route's r²SCAN+rVV10 relaxations and elastic bands in our DFT code, with starts and steps from PET-MAD (96 atoms): 720 s on 8 vCPUs (AMD EPYC 9755).", "r²SCAN+rVV10 single points in our DFT code, with a search for lower electronic states and Bader charges (96 atoms): 750 s on 8 vCPUs (AMD EPYC 9755).", "the phases, bands and saddle relaxed again in r²SCAN, in our DFT code, with steps from PET-MAD (96 atoms): 619 s on 8 vCPUs (AMD EPYC 9755).", "r²SCAN single points in our DFT code, with a search for lower electronic states (96 atoms): 750 s on 8 vCPUs (AMD EPYC 9755).", "the phases, bands and saddle relaxed again in PBEsol, in our DFT code, with steps from PET-MAD (96 atoms): 494 s on 8 vCPUs (AMD EPYC 9755).", "PBEsol single points in our DFT code, with a search for lower electronic states (96 atoms): 301 s on 8 vCPUs (AMD EPYC 9755).", "the phases, bands and saddle relaxed again in LDA, in our DFT code, with steps from PET-MAD (96 atoms): 345 s on 8 vCPUs (AMD EPYC 9755).", "LDA single points in our DFT code, with a search for lower electronic states (96 atoms): 261 s on 8 vCPUs (AMD EPYC 9755).", "HSE06 single points in our DFT code, with a search for lower electronic states (96 atoms): 63 s on one H100."]}